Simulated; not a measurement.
{"formula": "Ag2GeO3", "space_group": "Cmc2_1", "property": "piezoelectric response", "method": {"name": "r²SCAN, from the Berry phases and stresses of strained cells, the Born charges and the vibrations at Γ, at 0 K", "program": "dft", "known_error": "In our tests of r²SCAN on three crystals like wurtzite, d₃₃ was 2 to 20% from the measured one, and a soft crystal's coefficients, or those whose electrons' and atoms' parts largely cancel, can be much further off."}, "notes": ["The coefficients are the independent ones of one domain, in Voigt's notation, with x along a and y in the plane of a and b. e is for a held strain, and d for a free crystal. Both change sign in the inverted crystal.", "The remaining notes are on the crystal's structure and ground state.", "r²SCAN puts Cu's and Ag's filled d levels too high, so such a compound's gap is typically 0.8 to 1.5 eV too narrow, and can close."], "caution": "The crystal's structure or ground state is in some doubt; see the notes after the results.", "structure": {"cell": {"a": 9.841, "b": 6.78, "c": 5.134}, "sites": [["Ag", "8b", 0.1498, 0.093, 0], ["Ge", "4a", 0, 0.3605, 0.502], ["O", "4a", 0, 0.4026, 0.1563], ["O", "8b", 0.1485, 0.2372, 0.5809]], "relaxed_in": "r²SCAN", "starting_structure": "a calculated one from the Open Quantum Materials Database"}, "values": {"largest_longitudinal_e_C_per_m2": 1.69, "largest_longitudinal_d_pC_per_N": 27.0, "largest_shear_d_pC_per_N": 31.3, "size_of_hydrostatic_d_pC_per_N": 7.0, "largest_longitudinal_g_mV_m_per_N": 121, "largest_thickness_coupling_k2_percent": 13.8, "largest_shear_thickness_coupling_k2_percent": 13.7, "largest_clamped_film_e31f_C_per_m2": 1.29, "largest_harvesting_figure_GPa": 8.4, "e_C_per_m2": {"e15": -0.01, "e24": 0.07, "e31": 0.48, "e32": -0.07, "e33": -1.69}, "d_pC_per_N": {"d15": -0.5, "d24": 1.8, "d31": 13.8, "d32": 6.2, "d33": -27.0}, "elastic_constants_GPa": {"C11": 102, "C12": 66.9, "C13": 50.0, "C22": 143, "C23": 69.8, "C33": 104, "C44": 42.4, "C55": 16.2, "C66": 11.1}}, "ground_state": {"method": "r²SCAN", "program": "dft", "energy_above_hull_meV_per_atom": 41, "magnetic_order": "none"}, "notes_on_the_results": {"notes": ["The longitudinal e is largest in size along c, at −1.69 C/m². Of that, +0.55 comes from the electrons with the atoms held, and −2.24 from the atoms' shifts, to which the vibration at 49 cm⁻¹ (69% Ag, 16% O and 15% Ge, by kinetic energy) gives −1.19.", "A plate's most nearly longitudinal thickness vibration has a coupling k² of up to 13.8%, with the plate's normal along c. Along it, the static permittivity with the cell held is 19.3, and the stiffness against stretching is 104 GPa. A shear thickness vibration's k² is up to 13.7%, with the normal along (x, y, z) = (0.54, 0.34, 0.77). Its motion is along (x, y, z) = (0.66, 0.45, −0.60), with an e of 0.72 C/m² in size and a stiffness at zero field of 23.5 GPa. The static permittivity along that normal is 15.9.", "In a film that its substrate holds in the plane, the transverse coefficient e₃₁,f, which is the charge on its faces for a stretch in the plane, is up to 1.29 C/m² in size, with the film's normal along c. With that normal, e₃₁,f is +1.29 C/m² for a stretch along (x, y, z) = (1.00, 0.00, 0.00), against +1.06 for one across that. Of the +1.29, −0.43 comes from the electrons with the atoms held, and +1.72 from the atoms' shifts, to which the vibration at 49 cm⁻¹ (69% Ag, 16% O and 15% Ge, by kinetic energy) gives +1.16. The harvesting figure e₃₁,f²/ε is up to 8.4 GPa, with the normal along c, where the film's relative permittivity is 22.4.", "In size, the largest longitudinal d is 27.0 pC/N, along c. The largest voltage coefficient g of a plate with electrodes on its faces, which is d over the free crystal's permittivity, both along its normal, is 121 mV m/N, along c. The largest shear coefficient of any cut is 31.3 pC/N in size, with the field along (x, y, z) = (0.58, 0.00, 0.81), and the shear in a plane that contains the field. The hydrostatic coefficient, which is the polarisation that an equal pressure on all sides gives, is 7.0 pC/N in size. For a field along the polar axis, in whichever sense gives the larger result, the least of the three principal strain coefficients is −13.8 pC/N.", "The remaining notes are on the crystal's structure and ground state.", "Another structure of this formula, one from the Materials Project in space group P2_12_12_1, lies 26 meV per atom below the crystal."]}, "run_times": {"this_property": ["r²SCAN DFPT Γ-point phonons, permittivity and Born charges with their ground state (12 atoms, 240 k-points, further k-points of its own for the field's response): 2.7 min on 16 vCPUs (AMD EPYC).", "r²SCAN single point with Berry-phase polarisation, 7 runs (12 atoms, 576 k-points): 12 to 20 s each on 16 vCPUs (AMD EPYC), summing to 2.0 min.", "Together these used 75 vCPU-minutes."]}}